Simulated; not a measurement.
{"formula": "PbSnTe2", "space_group": "R-3m", "property": "Mössbauer parameters", "of": {"nucleus": "119Sn"}, "method": {"name": "r²SCAN+rVV10", "program": "dft", "known_error": "In our tests its isomer shifts missed 27 measured ones by 0.12 mm/s on average, and its splittings were typically a quarter off, and too large for tin(II)."}, "notes": ["The parameters are for atoms at rest. Velocities are for the γ ray of 23.87 keV. The splitting has the sign of eQVzz, for the excited level's tabulated quadrupole moment Q of −132 mb (Stone, IAEA, INDC(NDS)-0833, 2021).", "The isomer shift is against CaSnO₃ or SnO₂, from the density at the nucleus by a straight line that is fitted to the measured shifts of 27 sites. How well it ranks similar crystals hasn't been tested.", "Spin–orbit coupling is left out, which can move the gradients at and beside Pb, Sn and Te. In our tests it moved some heavy elements' by next to nothing, and Bi's in Bi₂Se₃ by over half.", "The remaining notes are on the crystal's structure and ground state.", "Without spin–orbit coupling, the gap in r²SCAN+rVV10 of a compound of Pb, Bi or Po can be far wider than the real one, as it is in PbTe and Bi₂Te₃.", "With spin–orbit coupling a gap in r²SCAN+rVV10 is usually too narrow, so it needn't be nearer the real one than the gap without."], "values": {"sites": {"Sn": {"isomer_shift_mm_per_s": 3.58, "quadrupole_splitting_mm_per_s": -0.03, "Vzz_1e21_V_per_m2": 0.34, "asymmetry": 0, "Vzz_axis": "along c"}}}, "structure": {"cell": {"a": 4.534, "c": 22.218}, "sites": [["Pb", "3a", 0, 0, 0], ["Sn", "3b", 0, 0, 0.5], ["Te", "6c", 0, 0, 0.2473]], "relaxed_in": "r²SCAN+rVV10", "starting_structure": "a calculated one from the Materials Project"}, "ground_state": {"method": "r²SCAN+rVV10", "program": "dft", "energy_above_hull_meV_per_atom": 5, "magnetic_order": "none"}, "notes_on_the_results": {"notes": ["By Löwdin's projections, Sn's valence shell holds 1.89 s and 1.91 p electrons, of which the p orbital along the axis of Vzz holds 0.63 electrons, and the two across it 0.64 each on average. These counts move charge from anions to cations, so they compare only between sites with like neighbours, and to about 0.03 electron. In our tests an imbalance of under 0.2 electron followed the gradient poorly. In a few test crystals an s electron was worth about +3.6 mm/s of shift, and a p electron −0.4."]}, "run_times": {"this_property": ["r²SCAN+rVV10 single point with electric field gradients (4 atoms, 256 k-points): 13 s on 4 vCPUs (Intel Xeon).", "r²SCAN+rVV10 single point (4 atoms, 256 k-points): 9 s on 4 vCPUs (AMD EPYC).", "Together these used 88 vCPU-seconds."]}}